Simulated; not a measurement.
{"formula": "CoGa2Cl8", "space_group": "C2/c", "property": "Bader charges", "method": {"name": "r²SCAN+U+rVV10 (U = 2.3 eV on Co), with Bader's analysis of the density", "program": "our DFT code", "known_error": "In our tests on over 100 crystals, our DFT code's and VASP's mean charges of an element differed by 0.01 e in the median, and by about 0.3 e at most, in perchlorates, where our DFT code's match a calculation with all the electrons."}, "notes": ["A Bader charge is not an oxidation state: in a salt it's usually smaller, and in an alloy it also counts how the atoms share the space.", "Our own script averages the atoms' charges, and gives any maximum of the density on a bond between two like atoms of a non-metal or metalloid to those atoms.", "The remaining notes are on the crystal's structure and ground state.", "In our tests on five chlorides and bromides, the gap in r²SCAN with a U was up to 1.5 eV too narrow.", "r²SCAN+U+rVV10 can choose the wrong magnetic order, or give one to a crystal that really has none."], "caution": "The crystal's structure or ground state is in some doubt; see the notes after the results.", "values": {"mean_charges_e": {"Co": 1.28, "Ga": 1.65, "Cl": -0.57}, "mean_basin_volumes_Å3": {"Co": 10.6, "Ga": 10.9, "Cl": 30.0}}, "structure": {"cell": {"a": 16.918, "b": 7.42, "c": 11.638, "beta": 131.72}, "sites": [["Co", "4e", 0, -0.0107, 0.25], ["Ga", "8f", 0.0894, 0.2551, 0.536], ["Cl", "8f", 0.0717, 0.2298, 0.1937], ["Cl", "8f", 0.0867, 0.2526, 0.723], ["Cl", "8f", 0.1553, 0.0036, 0.5253], ["Cl", "8f", 0.1688, 0.4923, 0.5569]], "relaxed_in": "r²SCAN+U+rVV10 (U = 2.3 eV on Co)", "starting_structure": "a calculated one from the Alexandria database"}, "ground_state": {"method": "r²SCAN+U+rVV10", "program": "our DFT code", "energy_above_hull_meV_per_atom": 0, "magnetic_order": "antiferromagnetic", "kind_of_order_is_decided_in_this_method": false}, "notes_on_the_results": {"notes": ["The remaining notes are on the crystal's structure and ground state.", "The magnetic order is undecided, since the lowest states are too close to rank with confidence."]}, "run_times": {"this_property": ["Our DFT code, r²SCAN+U+rVV10 single point with Bader charges (22 atoms, 75 k-points, spin-polarised): 2.1 min on 16 vCPUs (Intel Xeon)."]}}